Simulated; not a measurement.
{"formula": "La5Rh2", "space_group": "C2/c", "property": "surface energy and work function", "of": {"face": "(0 0 1)", "termination": "LaRh, with La at 0.62 Å beneath it as cut"}, "method": {"name": "r²SCAN on a slab", "program": "dft", "known_error": "In our r²SCAN tests on four faces of Fe and Ni, work functions were 0.25 to 1.0 eV too low, and Fe's mean surface energy matched measurement; other magnets' are untested."}, "notes": ["The slab was started in the crystal's magnetic order, and no other was tried at the face.", "The surface stress is rough: in our test on one face of a metal, it went from 0.8 to 1.9 N/m with the mesh and the thickness.", "The cut breaks 18.8 La–La (3.66 to 3.93 Å) and 10.3 La–Rh (2.89 to 3.09 Å) bonds per nm², for the two new faces together.", "The slab is bare and stoichiometric. A learned potential (PET-OMat) chose its cut and starting positions, from which r²SCAN relaxed it. A reconstruction may have been missed, and no other thickness was tried."], "caution": "The crystal's structure or ground state is in some doubt; see the notes after the results.", "values": {"surface_energy_J_per_m2": 0.9, "work_function_eV": 2.97, "tensile_surface_stress_averaged_over_directions_N_per_m": 0.7, "outer_atoms_move_out_from_slab_middle_A": {"La": -0.12, "Rh": -0.36}}, "structure": {"cell": {"a": 17.326, "b": 6.75, "c": 7.333, "beta": 95.86}, "sites": [["La", "4e", 0, 0.0744, 0.25], ["La", "8f", 0.0934, 0.3962, 0.9122], ["La", "8f", 0.2142, 0.066, 0.3287], ["Rh", "8f", 0.1101, 0.2037, 0.5861]], "relaxed_in": "r²SCAN", "starting_structure": "a calculated one from the Alexandria database", "slab": {"atoms": 28, "thickness_A": 14.6, "surface_cell": {"a": 6.75, "b": 9.3, "gamma": 68.7}}}, "ground_state": {"method": "r²SCAN", "program": "dft", "energy_above_hull_meV_per_atom": 8, "magnetic_order": "ferromagnetic", "kind_of_order_is_decided_in_this_method": false}, "notes_on_the_results": {"notes": ["The remaining notes are on the crystal's structure and ground state.", "The magnetic order is undecided, since the lowest states are too close to rank with confidence. DFT often gives a metal weak moments that the real one lacks, so this one's may not be real."]}, "run_times": {"this_property": ["The learned potential PET-OMat, first guess at the structure, which DFT may not use (14 atoms): 10 s on 4 vCPUs (AMD EPYC).", "The learned potential PET-OMat, screening and relaxations of candidate slabs, 3 runs (at most 96 atoms): from 61 s (1 face) to 4.3 min (15 faces) on 16 vCPUs, summing to 6.4 min.", "r²SCAN relaxation in a fixed cell, 3 runs (28 atoms, spin-polarised, cell with vacuum): from 23 min (30 k-points, 7 steps) to 44 min (24 k-points, 9 steps) on 16 vCPUs (AMD EPYC), summing to 91 min.", "r²SCAN single point, 3 runs (spin-polarised): from 4.8 min (28 atoms, 72 k-points, cell with vacuum) to 8.1 min (14 atoms, 576 k-points) on 16 vCPUs (AMD EPYC), summing to 20 min.", "r²SCAN single point (28 atoms, 54 k-points, spin-polarised, cell with vacuum): 37 min on 32 vCPUs (AMD EPYC).", "r²SCAN single point, with its SCF unconverged (28 atoms, 54 k-points, spin-polarised, cell with vacuum): 44 min on 16 vCPUs (Intel Xeon).", "r²SCAN relaxation in a fixed cell, with its SCF unconverged (56 atoms, 12 k-points, spin-polarised, cell with vacuum, 5 steps): 5.5 h on 16 vCPUs (AMD EPYC).", "r²SCAN relaxation in a fixed cell, out of memory (56 atoms, 12 k-points, spin-polarised, cell with vacuum): 2 s on 32 vCPUs (AMD EPYC).", "r²SCAN relaxation in a fixed cell, unfinished (56 atoms, 12 k-points, spin-polarised, cell with vacuum): 13 h on 16 vCPUs (AMD EPYC).", "Together these used 350 vCPU-hours.", "These runs were for 3 cuts of its faces together."]}}